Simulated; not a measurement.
{"formula": "Ba2Ta6O15(TeO3)2", "space_group": "C2/m", "property": "Seebeck coefficient against doping and temperature", "of": {"carriers": "electrons"}, "method": {"name": "Boltzmann equation at a constant relaxation time, on HSE06's bands with spin–orbit coupling, as our own script fitted them to its levels and r²SCAN's", "program": "The DFT code and BoltzTraP2 26.3.1", "known_error": "In our only tests with gaps over 1 eV in r²SCAN, on three oxides and TiCoSb, whose gaps reach 2.2 eV, it fell short of all 14 measured coefficients, typically by a third. Our checks add no k-points between the lines that a note describes, so a value can occasionally be off by several times what they show, above all where many bands cross near an edge, as in a supercell."}, "notes": ["Each mass is that of one parabolic band with as many electrons and the same conductivity or Seebeck coefficient.", "While one sign of carrier conducts, the coefficient depends on how the relaxation time changes with energy, and not on its length. The second set of values has scattering in proportion to the density of states, which in doped crystals missed measurements by more, nearly always falling short, and sometimes had the wrong sign.", "Doping only moves the Fermi level in the static crystal's bands, which is crude at 10²¹ per cm³. Phonon drag and polarons are left out, and whether the crystal can be so doped or so heated isn't calculated.", "The remaining notes are on the crystal's structure and ground state.", "In a wide-gap oxide of Ti, V, Nb, Ta, Mo or W, the gap in r²SCAN is typically 0 to 15% below the measured edge of absorption, by our tests."], "caution": "Some of these results are doubtful; see the notes after them.", "structure": {"cell": {"a": 16.751, "b": 5.694, "c": 9.613, "beta": 96.77}, "sites": [["Ba", "4i", 0.1372, 0, 0.5283], ["Ta", "4i", 0.0996, 0, 0.9192], ["Ta", "4i", 0.3236, 0, 0.8264], ["Ta", "4i", 0.4793, 0, 0.3355], ["Te", "4i", 0.2748, 0, 0.2481], ["O", "2a", 0, 0, 0], ["O", "4h", 0, 0.2791, 0.5], ["O", "4i", 0.2093, 0, 0.8479], ["O", "4i", 0.358, 0, 0.3975], ["O", "4i", 0.4181, 0, 0.721], ["O", "8j", 0.066, 0.2412, 0.7792], ["O", "8j", 0.1454, 0.2487, 0.0536], ["O", "8j", 0.218, 0.2404, 0.3307]], "relaxed_in": "r²SCAN", "starting_structure": "a measured one from the Crystallography Open Database"}, "values": {"net_doping_per_cm3": [1e+18, 1e+19, 1e+20, 1e+21], "seebeck_coefficient_microvolt_per_K": {"300 K": [-537, -342, -181, -91], "600 K": [-689, -492, -303, -139], "900 K": [-750, -552, -356, -169]}, "seebeck_coefficient_with_scattering_by_density_of_states_microvolt_per_K": {"300 K": [-454, -257, -81, -61], "600 K": [-575, -378, -194, -96], "900 K": [-663, -466, -276, -136]}, "seebeck_coefficient_by_axis_microvolt_per_K": {"best conducting": {"300 K": [-502, -305, -241, -100], "600 K": [-728, -530, -335, -140], "900 K": [-762, -563, -365, -164]}, "second": {"300 K": [-598, -404, -130, -69], "600 K": [-637, -440, -256, -151], "900 K": [-738, -541, -350, -196]}, "third": {"300 K": [-493, -297, -120, -29], "600 K": [-600, -402, -212, -65], "900 K": [-660, -462, -268, -95]}}, "conductivity_over_relaxation_time_1e18_per_ohm_m_s": {"300 K": [0.025, 0.24, 2.2, 20], "600 K": [0.021, 0.21, 2.0, 19], "900 K": [0.019, 0.19, 1.9, 18]}, "conductivity_over_relaxation_time_by_axis_1e18_per_ohm_m_s": {"best conducting": {"300 K": [0.035, 0.34, 3.2, 47], "600 K": [0.038, 0.38, 3.9, 44], "900 K": [0.039, 0.39, 4.0, 40]}, "second": {"300 K": [0.028, 0.28, 2.7, 10], "600 K": [0.02, 0.19, 1.8, 12], "900 K": [0.016, 0.16, 1.5, 13]}, "third": {"300 K": [0.011, 0.11, 0.83, 2.6], "600 K": [0.0055, 0.054, 0.47, 2.2], "900 K": [0.0033, 0.033, 0.31, 1.9]}}, "fermi_level_above_the_conduction_band_bottom_eV": {"300 K": [-0.09, -0.03, 0.04, 0.17], "600 K": [-0.26, -0.14, -0.01, 0.15], "900 K": [-0.46, -0.28, -0.09, 0.12]}, "conductivity_mass_in_electron_masses": {"300 K": [1.1, 1.2, 1.3, 1.4], "600 K": [1.3, 1.3, 1.4, 1.5], "900 K": [1.4, 1.5, 1.5, 1.5]}, "seebeck_mass_in_electron_masses": {"300 K": [1.4, 1.4, 1.8, 3.2], "600 K": [2.3, 2.3, 2.4, 2.7], "900 K": [2.4, 2.4, 2.5, 2.4]}, "highest_power_factor_over_relaxation_time_1e10_W_per_m_K2_s": {"300 K": 17, "600 K": 37, "900 K": 53}, "doping_at_that_power_factor_per_cm3": {"300 K": 9e+20, "600 K": 9e+20, "900 K": 1e+21}, "seebeck_coefficient_at_that_power_factor_microvolt_per_K": {"300 K": -99, "600 K": -145, "900 K": -169}, "with_a_coefficient_of_at_least_100_microvolt_per_K": {"highest_power_factor_over_relaxation_time_1e10_W_per_m_K2_s": {"300 K": 17}, "doping_at_that_power_factor_per_cm3": {"300 K": 8e+20}, "seebeck_coefficient_at_that_power_factor_microvolt_per_K": {"300 K": -101}}, "gap_of_these_bands_eV": 4.32}, "ground_state": {"method": "r²SCAN", "program": "dft", "energy_above_hull_meV_per_atom": 0, "magnetic_order": "none"}, "notes_on_the_results": {"notes": ["The bands are r²SCAN's, corrected by a fit to HSE06's own levels at 36 k-points. Near the edges the fit misses a point that is left out of it by about 6 meV, on average.", "The bands have a gap of 4.32 eV, against a gap of 3.31 eV in r²SCAN with spin–orbit coupling.", "Within 0.3 eV of their bottom, the conduction bands have minima at the zone-boundary point k = (0, 0, 0.5) (one valley), at the zone-boundary point k = (1, 0, −0.5) (one valley, 0.15 eV higher) and at the zone-boundary point k = (0, 0, 0.5) (one valley, 0.17 eV higher). Here k is in the reciprocal axes of the conventional cell. Valleys with a barrier of under 15 meV between them count as one. Where two bands cross, the interpolation can make the crossing look like a valley.", "The sums count the calculated bands' states within 1.2 eV of the band edges, with BoltzTraP2's limit on the Fermi function's argument (fd._FD_XMAX) set to 60. For the second set, our script finds the mean squared velocity at each energy in bins of 0.005 meV, on up to eight randomly shifted k-meshes.", "BoltzTraP2 interpolated the bands from 1,951 k-points that symmetry leaves distinct, and misses further points near the edges by about 1 meV. The crystal's lattice planes lie up to 9.5 Å apart, so each k-point near a band edge was put on a line of 16 across the zone, at right angles to those planes. As a check, the sums were repeated with lines of half as many, and with a Fourier series that is smoother from one line to the next, each time with other random shifts. That changes the given tables of Seebeck coefficients and conductivities by 1% or less, with a coefficient's size taken as at least 86 μV/K and at most 500.", "The values without an axis are for grains of all orientations side by side. In so low a symmetry the axes are the conductivity's principal ones, which are found anew at each doping and temperature. It can conduct under 5% as well along the third as it does at best, so the coefficient there is of little use.", "The highest power factor is sought among the dopings of 10¹⁷ to 10²¹ per cm³ that give the coefficient the carriers' own sign, and leave the Fermi level within 0.5 eV of the gap. At 900 K it is still rising at one of those limits. At 300 K its coefficient is under 100 μV/K in size, so the carriers' own conduction of heat would leave a poor thermoelectric."]}, "run_times": {"this_property": ["r²SCAN+SOC single point with band energies, 9 runs (31 atoms, 24 k-points): from 28 s (bands at 6 k-points) to 77 s (bands at 47 k-points) on 16 vCPUs (AMD EPYC), summing to 8.8 min.", "Gaussian-process model of a hybrid's correction to the bands, 3 runs: 1 to 2 s each on 4 vCPUs (AMD EPYC), summing to 5 s.", "HSE06+SOC single point with band energies, 5 runs (31 atoms, 10 k-points, bands at 6 k-points, light settings): 93 s to 1.8 min each on 32 vCPUs (AMD EPYC), summing to 8.2 min.", "r²SCAN+SOC single point with band energies, 29 runs (31 atoms, 24 k-points): from 79 s (bands at 59 k-points) to 4.7 min (bands at 60 k-points) on 16 vCPUs (Intel Xeon), summing to 92 min.", "BoltzTraP2, band interpolation and Boltzmann transport, 3 runs (31 atoms, 23 bands): from 26 s (987 irreducible k-points) to 40 s (1,951 irreducible k-points) on 4 vCPUs (AMD EPYC), summing to 1.7 min.", "BoltzTraP2, band interpolation and search for valleys (31 atoms, 23 bands, 228 irreducible k-points): 4 s on 4 vCPUs (AMD EPYC).", "Together these used 31 vCPU-hours."]}}